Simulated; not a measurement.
{"formula": "Zn2TeSe", "space_group": "Cm", "property": "point defect", "of": {"defect": "interstitial Se"}, "method": {"name": "HSE06 supercell at one k-point, with the atoms held where r²SCAN+rVV10 left them after a search in PBEsol, and corrected for its size", "program": "VASP 6.6.1, with our DFT code for the band gap and the permittivities, and pydefect 0.10.1 for the correction", "known_error": "This sort of defect wasn't checked systematically, but donors' levels deeper than 0.1 eV were 0.3 eV from measured ones on average, and anion vacancies' 0.5 eV."}, "notes": ["Charges from +2 to −2 were calculated, in a supercell of 48 atoms whose images lie 11.0 Å apart. There, at one mean-value k-point, away from Γ, VASP relaxed 17 defect structures with PBEsol, and then, with r²SCAN+rVV10, the best at each charge that the defect held. A relaxation stops, often at its first step in the second functional, once it is predicted to gain under 4 meV more in the first or 8 meV in the second, and that gain is counted. One that runs out of steps may have up to 50 meV left. The size correction (after Kumagai and Oba) uses a static permittivity of 9.9 to 10.1 by axis.", "Only its likeliest places were calculated, so a lower one may have been missed. Only the nearest neighbours are listed, so longer bonds may be left out.", "The remaining notes are on the crystal's structure and ground state.", "The gap in r²SCAN+rVV10 is typically 20 to 30% too narrow, by our tests.", "With spin–orbit coupling a gap in r²SCAN+rVV10 is usually too narrow, so it needn't be nearer the real one than the gap without."], "caution": "Some of these results are doubtful; see the notes after them.", "values": {"host_band_gap_eV": 2.1, "stable_charges": [2, 0], "transition_levels": [{"charges": "+2/0", "above_valence_band_eV": 0.27, "below_conduction_band_eV": 1.83}]}, "structure": {"cell": {"a": 13.736, "b": 4.154, "c": 7.17, "beta": 100.22}, "sites": [["Zn", "2a", 0, 0, 0], ["Zn", "2a", 0.2363, 0, 0.7482], ["Zn", "2a", 0.4827, 0, 0.4668], ["Zn", "2a", 0.7463, 0, 0.2215], ["Te", "2a", 0.4301, 0, 0.8009], ["Te", "2a", 0.6761, 0, 0.54], ["Se", "2a", 0.1819, 0, 0.0543], ["Se", "2a", 0.9276, 0, 0.2906]], "relaxed_in": "r²SCAN+rVV10", "starting_structure": "a calculated one from the Alexandria database"}, "ground_state": {"method": "r²SCAN+rVV10", "program": "our DFT code", "energy_above_hull_meV_per_atom": 18, "magnetic_order": "none"}, "notes_on_the_results": {"notes": ["VASP then ran HSE06 on six of the defect's structures and on the perfect cell, with the atoms held. Those are the states that were stable in r²SCAN or might become so, and the hybrid hasn't tested any other charge. The valence-band top is the perfect cell's highest level, moved by r²SCAN's step from its k-point to the true top, and the gap of 2.1 eV is HSE06's by our DFT code. These values leave out spin–orbit coupling, which narrows the ground state's gap by 0.17 eV.", "As the Fermi level rises through the gap, the defect's charge goes from +2 to 0. (+2/0) lies 0.27 eV above the valence-band top and 1.83 eV below the conduction-band bottom. It takes more than one electron at once (negative U), and there the charge +1 lies 0.26 eV higher. No negative state was found to be stable in the gap (though the crossing (0/−2) lies only 0.10 eV inside the conduction band).", "Counting from the valence-band top, the study from r²SCAN+rVV10's energies, in the same gap, has (+2/0) at 0.22 eV; (0/−2) at 2.09 eV.", "At a charge of 0, it has 2 Zn at 2.35 to 2.58 Å and 1 Se at 2.38 Å, and one Se atom has moved 1.1 Å away from it. At a charge of +2, it has 1 Zn at 2.38 Å and 2 Te at 2.58 Å, and one Zn atom has moved 1.1 Å away from it.", "That near the valence-band top, and at so high a charge, (+2/0) may not lie in the gap at all, given the error of the correction for the cell's size.", "Another form of this crystal is 4 meV per atom lower, so this one may be unstable to a distortion that this supercell can't hold."]}, "run_times": {"this_property": ["Our DFT code, r²SCAN single point, 2 runs (8 atoms): 9 s (60 k-points) and 20 s (192 k-points) on 4 vCPUs (AMD EPYC).", "Our DFT code, r²SCAN single point with band energies, 4 runs (8 atoms): from 11 s (60 k-points, bands at 15 k-points) to 27 s (60 k-points, bands at 108 k-points) on 4 vCPUs (AMD EPYC), summing to 63 s.", "Our DFT code, HSE06 single point with band energies (8 atoms, 64 k-points, bands at 1 k-point): 72 s on 16 vCPUs (AMD EPYC).", "Our DFT code, r²SCAN DFPT Γ-point phonons, permittivity and Born charges with their ground state (8 atoms, 80 k-points, 480-point k-mesh for the density and further k-points of its own for the field's response): 2.2 min on 16 vCPUs (AMD EPYC).", "pydefect, finite-size charge corrections, 26 runs: 2 to 3 s each on 4 vCPUs, summing to 58 s.", "Its runs, timed or not, include those on the perfect crystal, and the semilocal search for the defect's structures."]}}